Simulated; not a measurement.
{"formula": "Cs5AuP2", "space_group": "P6_3/mmc", "property": "refractive index and optical absorption", "method": {"name": "r²SCAN+rVV10 by independent particles, moved to HSE06's gap, without excitons, local fields, phonons or spin–orbit coupling", "program": "dft", "known_error": "In our tests on 54 crystals with direct gaps over 1.2 eV, it missed the refractive index measured below the gap by 3% on average, while Abbe numbers were about a quarter too high, and absorption near the edge was often only half the measured."}, "notes": ["If p, d or f levels of Au form a band edge, spin–orbit coupling mixes them, which can brighten a weak or forbidden transition, though not one that parity forbids."], "caution": "Some of these results are doubtful; see the notes after them.", "structure": {"cell": {"a": 6.103, "c": 19.54}, "sites": [["Cs", "2c", "1/3", "2/3", 0.25], ["Cs", "4e", 0, 0, 0.1491], ["Cs", "4f", "1/3", "2/3", 0.0491], ["Au", "2d", "1/3", "2/3", 0.75], ["P", "4f", "1/3", "2/3", 0.6273]], "relaxed_in": "r²SCAN+rVV10", "starting_structure": "a calculated one, made by putting other elements into a structure from the Materials Project or the Crystallography Open Database and relaxing it with the learned potential PET-OMat"}, "values": {"refractive_index_at_long_wavelengths": 2.55, "electronic_permittivity": 6.52, "refractive_index_at_589_nm": 3.05, "refractive_index_at_589_nm_by_polarisation": {"across c": 2.68, "along c": 3.68}, "birefringence_at_long_wavelengths": 0.446, "birefringence_at_589_nm": 0.993, "abbe_number": null, "onset_of_direct_absorption_at_1_per_μm_eV": 1.39, "onset_above_band_gap_eV": 0.58, "onset_of_direct_absorption_at_10_per_μm_eV": 1.71, "direct_absorption_at_589_nm_per_μm": 14, "efficiency_of_an_ideal_solar_cell_0.5_μm_thick_by_direct_absorption_percent": 16.0}, "ground_state": {"method": "r²SCAN+rVV10", "program": "dft", "energy_above_hull_meV_per_atom": 5, "magnetic_order": "none"}, "notes_on_the_results": {"notes": ["Every transition is moved up by 0.50 eV, which makes the least direct gap 1.22 eV, as in HSE06. The band gap in HSE06 is 0.81 eV, and without phonons nothing is absorbed between the two.", "The transition across r²SCAN+rVV10's least direct gap, at Γ, is forbidden or nearly so: its Kane energy 2|p|²/m is under 0.01 eV. The first transition at that point whose mean Kane energy is 1 eV or more lies 0.83 eV higher.", "The polarisations' onsets lie close together: their spread, from where one reaches 1 per μm to where all do, is 0.06 eV.", "Up to 8 eV, the mean ε₂, smoothed by 0.1 eV, has peaks of 5.6 at 2.3 eV, 7.2 at 4.1 eV and 6.0 at 4.8 eV.", "Light of 589 nm lies above the direct gap, so the index there is the real part of a complex one, which we haven't tested and which can change fast with the wavelength. The mean index doesn't rise from 656 nm to 486, where it is 2.68 and 2.35, so it has no Abbe number.", "Sunlight (AM1.5G) offers 53.7 mA/cm² above the band gap of 0.81 eV, of which a film 500 nm thick on a mirror, with no reflection at its front, absorbs 33.7 by direct transitions. With only the radiative loss of a perfect absorber with that gap, a film's efficiency would be 16.0%. With so indirect a gap a real film also absorbs with a phonon's help, as silicon does, and could be far more efficient.", "Spin–orbit coupling, which is left out, narrows the least direct gap by 0.08 eV, and may move the onsets by as much.", "The onsets share the error of HSE06's gap. In our tests on 27 semiconductors to which it gave under 1 eV, HSE06 missed the measured gap by 0.2 eV on average.", "The remaining notes are on the crystal's structure and ground state.", "The crystal lies 5 meV per atom above another structure of this formula, one from our own calculations in space group R-3m.", "In r²SCAN+rVV10, a gap as narrow as this crystal's is often half the real one, or less."]}, "run_times": {"this_property": ["HSE06 single point with band energies (16 atoms, 50 k-points, bands at 4 k-points): 65 s on 32 vCPUs (Intel Xeon).", "r²SCAN+rVV10 single point with independent-particle optics (16 atoms, 72 k-points, 180 bands, k·p interpolation between the k-points): 4.4 min on 4 vCPUs (Intel Xeon).", "r²SCAN+rVV10 single point with independent-particle optics (16 atoms, 72 k-points, 1 k-point for the optics, 29 empty bands): 63 s on 4 vCPUs (Intel Xeon).", "Together these used 56 vCPU-minutes."]}}